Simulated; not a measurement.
{"formula": "Ba2BiAt", "space_group": "R-3m", "property": "band gap under pressure", "method": {"name": "r²SCAN+rVV10, from cells of slightly less and more volume with the shape and atoms relaxed, at 0 K", "program": "dft", "known_error": "In our tests of r²SCAN on nine mostly stiff crystals without moments, the gap's dE/d ln V was on average 1.0 eV from the measured one and its dE/dP 7 meV per GPa, though a soft crystal's error per GPa can be many times that."}, "notes": ["The remaining notes are on the crystal's structure and ground state.", "Nearly all the compounds of At from which the hull is built are copies of like elements' compounds, so a missing competing phase is likelier than usual.", "Spin–orbit coupling, left out unless a result names it, is strong in At. In our r²SCAN tests it raised four astatides' formation energies by 0.2 eV per At atom, lowered KAtF₄'s by as much, and narrowed the astatides' gaps by up to 0.9 eV.", "The ground state's two gaps alone don't show whether spin–orbit coupling has inverted the bands.", "Without spin–orbit coupling, the gap in r²SCAN+rVV10 of a compound of Pb, Bi or Po can be far wider than the real one, as it is in PbTe and Bi₂Te₃.", "With spin–orbit coupling a gap in r²SCAN+rVV10 is usually too narrow, unless the bands are inverted, so it needn't be nearer the real one than the gap without."], "caution": "Some of these results are doubtful; see the notes after them.", "structure": {"cell": {"a": 5.129, "c": 25.035}, "sites": [["Ba", "6c", 0, 0, 0.261], ["Bi", "3a", 0, 0, 0], ["At", "3b", 0, 0, 0.5]], "relaxed_in": "r²SCAN+rVV10", "starting_structure": "a guess, made by putting other elements into another crystal's structure, with its cell estimated from like compounds, by learned potentials and a fit to DFT's volumes"}, "values": {"gap_slope_with_pressure_meV_per_GPa": -120, "gap_slope_with_log_volume_eV": 2.6, "least_direct_gap_slope_with_log_volume_eV": 2.44, "hydrostatic_bulk_modulus_GPa": 21.6}, "ground_state": {"method": "r²SCAN+rVV10", "program": "dft", "energy_above_hull_meV_per_atom": 0, "band_gap_eV": 1.15, "band_gap_with_spin_orbit_eV": 0.67, "magnetic_order": "none"}, "notes_on_the_results": {"notes": ["With 2% less and more volume (steps of 0.02 in ln V), and the shape and atoms relaxed, the pressure changes by +0.45 and −0.41 GPa, which is a bulk modulus of 21.6 GPa. Each 1% of volume changes a by 0.26% and c by 0.48%.", "The r²SCAN+rVV10 gap changes by −53 meV when squeezed and by +51 meV when stretched, so dE/d ln V is 2.60 eV and dE/dP is −120.1 meV per GPa.", "The least direct gap changes by −49 meV when squeezed and by +48 meV when stretched, so its dE/d ln V is 2.44 eV and its dE/dP is −112.9 meV per GPa.", "Its elastic constants didn't settle whether the structure is mechanically stable, and these results are for it with its symmetry kept.", "Spin–orbit coupling may invert the bands, and these values, which leave it out, could then be far off."]}, "run_times": {"this_property": ["r²SCAN+rVV10 relaxation in a fixed cell, 5 runs (4 atoms, 242 k-points): from 19 s (1 step) to 80 s (3 steps) on 4 vCPUs (Intel Xeon), summing to 4.2 min.", "r²SCAN+rVV10 single point with band energies, 3 runs (4 atoms, 49 k-points, bands at 27 k-points): 17 to 18 s each on 4 vCPUs (Intel Xeon), summing to 52 s.", "Together these used 20 vCPU-minutes."]}}